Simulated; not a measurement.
{"formula": "Au6GaSn", "space_group": "R-3", "property": "Mössbauer parameters", "of": {"nucleus": "197Au"}, "method": {"name": "r²SCAN", "program": "dft", "known_error": "Those of linear gold(I) were 11 to 38% too small, and those of square-planar gold(III) up to 1.9 mm/s off, most of all where the measured one is near zero."}, "notes": ["Spin–orbit coupling is left out, which can move the gradients at and beside Au and Sn. In our tests it moved some heavy elements' by next to nothing, and Bi's in Bi₂Se₃ by over half.", "Where the asymmetry is near 1, the signs and Vzz's axis say little."], "values": {"sites": {"Au": {"isomer_shift_mm_per_s": null, "quadrupole_splitting_mm_per_s": -1.73, "Vzz_1e21_V_per_m2": -14.5, "asymmetry": {"from": 0.89, "to": 0.92}, "Vzz_axis": "towards a neighbouring Au"}}}, "structure": {"cell": {"a": 7.54, "c": 9.104}, "sites": [["Au", "18f", 0.0342, 0.2456, 0.2123], ["Ga", "3a", 0, 0, 0], ["Sn", "3b", 0, 0, 0.5]], "relaxed_in": "r²SCAN", "starting_structure": "a calculated one from the Alexandria database"}, "ground_state": {"method": "r²SCAN", "program": "dft", "energy_above_hull_meV_per_atom": 70, "magnetic_order": "none"}, "notes_on_the_results": {"notes": ["The parameters are for atoms at rest. Velocities are for the γ ray of 77.3 keV. The splitting has the sign of eQVzz, for the ground level's tabulated quadrupole moment Q of +547 mb (Stone, IAEA, INDC(NDS)-0833, 2021).", "At Au the isomer shift comes out as +0.63 to +0.67 mm/s.", "By Löwdin's projections in the DFT code, Au's d orbitals hold 9.71 electrons, and dxy + dx²−y² − (dxz + dyz)/2 − dz² is 0.00, with z along the axis of Vzz. These counts move charge from anions to cations, so they compare only between sites with like neighbours, and to about 0.03 electron. A positive imbalance makes Vzz more positive, but uneven p orbitals, which aren't counted, often outweigh it.", "The isomer shift is against a source in Pt, from the density at the nucleus by a straight line that is fitted to the measured shifts of 12 sites. It misses those by nearly a fifth of their range, so the shift isn't given as a value.", "The remaining notes are on the crystal's structure and ground state.", "The crystal's relaxation began in space group P-1 with 8 atoms in the primitive cell, and ended within 0.03 Å of the higher symmetry of space group R-3."]}, "run_times": {"this_property": ["r²SCAN single point with electric field gradients (8 atoms, 2,662 k-points): 45 s on 16 vCPUs (Intel Xeon).", "r²SCAN single point with electric field gradients on a coarser k-mesh as a check (8 atoms, 1,248 k-points): 63 s on 16 vCPUs (Intel Xeon).", "r²SCAN single point (8 atoms, 588 k-points): 28 s on 16 vCPUs (AMD EPYC).", "Together these used 36 vCPU-minutes."]}}